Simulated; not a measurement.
{"formula": "Sr3LaAs3", "space_group": "P2_13", "property": "band gap under pressure", "method": {"name": "r²SCAN+rVV10, from cells of slightly less and more volume with the shape and atoms relaxed, at 0 K", "program": "dft", "known_error": "In our tests of r²SCAN on nine mostly stiff crystals without moments, the gap's dE/d ln V was on average 1.0 eV from the measured one and its dE/dP 7 meV per GPa, though a soft crystal's error per GPa can be many times that."}, "notes": ["The remaining notes are on the crystal's structure and ground state.", "The gap in r²SCAN+rVV10 is typically 20 to 30% too narrow, by our tests."], "structure": {"cell": {"a": 9.37}, "sites": [["Sr", "4a", 0.0667, 0.0667, 0.0667], ["Sr", "4a", 0.5701, 0.5701, 0.5701], ["Sr", "4a", 0.8145, 0.8145, 0.8145], ["La", "4a", 0.314, 0.314, 0.314], ["As", "12b", 0.007, 0.2503, 0.3789]], "relaxed_in": "r²SCAN+rVV10", "starting_structure": "a calculated one from the Alexandria database"}, "values": {"gap_slope_with_pressure_meV_per_GPa": -46.7, "gap_slope_with_log_volume_eV": 2.12, "least_direct_gap_slope_with_log_volume_eV": 2.12, "hydrostatic_bulk_modulus_GPa": 45.4}, "ground_state": {"method": "r²SCAN+rVV10", "program": "dft", "energy_above_hull_meV_per_atom": 0, "band_gap_eV": 1.4, "magnetic_order": "none"}, "notes_on_the_results": {"notes": ["With 2% less and more volume (steps of 0.02 in ln V), and the shape and atoms relaxed, the pressure changes by +0.95 and −0.86 GPa, which is a bulk modulus of 45.4 GPa.", "The r²SCAN+rVV10 gap changes by −42 meV when squeezed and by +43 meV when stretched, so dE/d ln V is 2.12 eV and dE/dP is −46.7 meV per GPa.", "The gap stays direct, so the least direct gap has nearly the same slope."]}, "run_times": {"this_property": ["r²SCAN+rVV10 relaxation in a fixed cell, 3 runs (28 atoms, 54 k-points): from 16 s (1 step) to 29 s (4 steps) on 16 vCPUs (AMD EPYC), summing to 68 s.", "r²SCAN+rVV10 single point with band energies, 3 runs (28 atoms, 3×3×3 k-mesh): from 19 s (bands at 6 k-points) to 43 s (bands at 24 k-points) on 16 vCPUs (Intel Xeon), summing to 1.7 min.", "Together these used 45 vCPU-minutes."]}}